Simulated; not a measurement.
{"formula": "Zr4C2SbSe", "space_group": "P-6m2", "property": "phonon-limited electrical resistivity", "method": {"name": "Harmonic phonons and their coupling to the electrons by linear response in PBEsol, with spin–orbit coupling, and then the Boltzmann equation, whose result our own script scales to the converged plasma energy", "program": "dft", "known_error": "In our tests on 16 heavy metals it gave 0.6 to 1.3 times the measured resistivities, and typically 0.85 times."}, "notes": ["The mesh of phonons stands for a supercell 13 Å wide. The electrons' smearing of 0.4 eV, with which the phonons were calculated, can hide a weak charge-density wave. For the sums over the Fermi surface, the phonons and their coupling were interpolated onto a much denser mesh.", "The resistivity that is given without an axis is the inverse of the conductivity's mean over directions, the mean free path is a mean too, and the plasma energy a root mean square.", "In our tests on 19 superconductors, which were without spin–orbit coupling, λ in PBEsol missed the value inferred from experiment by a factor of 1.4 on average.", "It's in PBEsol since we don't run r²SCAN's linear response with spin–orbit coupling."], "caution": "Some of these results are doubtful; see the notes after them.", "values": {"resistivity_300K_microohm_cm": 25, "resistivity_by_axis_300K_microohm_cm": {"a": 20, "c": 41}, "resistivity_rise_300K_percent_per_K": 0.39, "resistivity_77K_microohm_cm": 3.7, "resistivity_of_8nm_wire_along_best_of_three_axes_300K_microohm_cm": 36, "current_weighted_mean_free_path_300K_nm": 8.6, "drude_lifetime_300K_fs": 13, "electronic_thermal_conductivity_by_wiedemann_franz_300K_W_per_m_K": 30, "plasma_energy_eV": 4.0, "plasma_energy_by_axis_eV": {"a": 4.4, "c": 2.8}, "root_mean_square_fermi_speed_1e6_m_per_s": 0.55, "states_of_both_spins_at_fermi_level_per_eV_per_atom": 0.34, "electron_phonon_coupling_lambda": 0.37, "transport_electron_phonon_coupling": 0.39, "phonon_energy_below_which_half_of_the_transport_coupling_lies_meV": 18, "phonon_energy_below_which_half_of_the_resistivity_at_77K_lies_meV": 12}, "structure": {"cell": {"a": 3.471, "c": 13.253}, "sites": [["Zr", "2g", 0, 0, 0.353], ["Zr", "2h", "1/3", "2/3", 0.1702], ["C", "2i", "2/3", "1/3", 0.2622], ["Sb", "1a", 0, 0, 0], ["Se", "1d", "1/3", "2/3", 0.5]], "relaxed_in": "r²SCAN", "starting_structure": "a calculated one from the Open Quantum Materials Database"}, "ground_state": {"method": "r²SCAN", "program": "dft", "energy_above_hull_meV_per_atom": 8, "magnetic_order": "none"}, "notes_on_the_results": {"notes": ["The values aren't for the structure given, but for the one to which it relaxes again in PBEsol without spin–orbit coupling, where its volume is 3.2% smaller.", "The density of states is averaged over much less than 0.1 eV, and a mean over that range differs from it.", "In μΩ cm, the resistivity is 1207 times the transport coupling, λ_tr, over the square of the plasma energy in eV, times 0.91 for how fully 300 K excites the phonons, and times 0.92 for the rest: the current favours the states that scatter least, and the bands change within kT of the Fermi level. The rise with temperature and the value at 77 K are by Ziman's formula, which at 77 K lay 10 to 80% above the full Boltzmann equation in our tests.", "The wire is a square one along a, the best of three directions at right angles, whose walls scatter every electron diffusely. Wires in other directions may differ: in our two tests on cubic metals, they gave up to 7% more in NiAl, and about twice as much in ReO₃.", "The mean free path isn't scaled to the converged plasma energy, and its convergence with the mesh for the Fermi surface wasn't checked. With an eighth of the points on the mesh for the Fermi surface, the resistivity comes out within 1%, and changes by up to 2% along single directions, and the wire's differs by under 1%. The full mesh's density of states is within 3% of the converged one. The phonons' own mesh wasn't refined. At q = (0, 0, 0.5) and q = (0.5, 0, 0.5) in the reciprocal axes of the cell that is given, where a distortion would double the primitive cell, the phonons are merely interpolated, so an instability there could be missed."]}, "run_times": {"this_property": ["PBEsol single point, 2 runs (8 atoms): 9 s (98 k-points) and 17 s (900 k-points) on 4 vCPUs (Intel Xeon).", "PBEsol relaxation (8 atoms, 363 k-points, 7 steps): 33 s on 4 vCPUs (Intel Xeon).", "PBEsol+SOC DFPT electron–phonon coupling with its ground state, Boltzmann resistivity and Eliashberg equations (8 atoms, 432 k-points, 16-point q-mesh, 8,192-point fine k- and q-mesh): 31 min on 60 vCPUs (Intel Xeon).", "Together these used 31 vCPU-hours."]}}